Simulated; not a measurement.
{"series": "Scattering at Ir(110), with adsorbed oxygen", "what_changes": "its amount", "about": "These values are gathered from the members' own records, and the series may have further members that aren't given here. A pair of members is compared in the methods that have both. The methods disagree on it if two put it in opposite orders, each by more than any stated margin, and it's otherwise too close to tell if one is within that margin. Signs are counted likewise. A percentage is null where the mean size is within the margin. Agreement between methods doesn't show that they're right.", "quantities": [{"quantity": "drift_lost", "methods_and_checks": ["Plane-wave PAW DFT in the DFT code gave the probabilities with which the face reflects each Bloch state at the Fermi level of a half-infinite crystal into each other one. Boltzmann's equation then gave what that costs a current along the face, with the crystal's own band velocities and one mean free path for all states. Nothing is fitted. Structures were relaxed in r²SCAN (with rVV10 under a sheet), in cells about 1 nm wide, but for steps and ordered layers. A learned potential first relaxed any defects and roughness, and annealed or melted any cover that was laid at random, which may have ordered. All methods share those structures. Faces and their endings were chosen by their geometry, and not by their energies. drift_lost is 0 for a face that keeps every electron's velocity along it, and 1 for a diffuse one, and it passes 1 where electrons are turned back. One minus it is the specularity that gives a thick film the same resistivity under Fuchs' boundary condition on this crystal's own Fermi surface. That isn't the one that the free-electron formula would fit, nor the share that keeps its wavevector. The added resistivity times the thickness is for one such face on a film that is much thicker than the mean free path, and doesn't depend on that path. Both are means over the current's directions in the face, unless one is named. A point defect's cross-section is the rise in drift_lost over the flat bare face's, times the area for each defect. The atoms are frozen. Left out are roughness on scales beyond the cell, any conduction by surface states or by a covering layer itself, collisions while an electron lingers at the face, and a thin film's own quantised bands. This method missed its lab check. The main method differed from 14 measured rises in resistivity of thin single-crystal films, of 6 elemental metals, by a factor of 1.8 on average (all too low), with a guessed roughness or cover and the other face diffuse. In the one magnet it was over fourfold too low. It differed from 12 measured effects of covering or roughening a face by a factor of 2.0 on average, and on differences between one metal's covers did hardly better than predicting none. Nearly all of those measurements are from one laboratory. No compound has a firm check. Earlier calculations of scattering at faces missed too. For adsorbates in eight small cells, a cutoff of 570 eV, a thicker slab and a denser self-consistent mesh each moved drift_lost by at most 1.5%, four times the summed k-points by at most 3% (but one bare face's by 7%), and a deeper and finer relaxation by at most 6%. Cells 1.5 times as wide moved it by at most 3% for four rough faces and by +13% for an oxidised one, and raised four lone adsorbates' cross-sections by 0 to 23%. A smearing of 0.2 eV can itself change a face's reflections. Quantum wave packets, in tight-binding models fitted to DFT, were run on wide unrelaxed films 4 to 10 nm thick, with a lifetime of 15 fs. Their rise over the bulk's resistivity was the following multiple of this model's for the same finite film: 1.07 to 1.4 for rough Cu(111) and Cu(100), 1.4 to 1.6 for rough Rh(111), 1.6 to 2.4 for rough Mo(100), 0.8 to 0.9 for flat Cu(111), 1.2 to 1.3 for flat Rh(111), and 1.6 to 1.9 for flat Mo(100). On flat Cu(100) they gave a rise of 2 to 4%, where this model gives under 0.5%."], "members": [{"member": "flat and bare", "r²SCAN": 0.477, "PBEsol": 0.488, "LAK": 0.484, "PBEsol+SOC": 0.436}, {"member": "one adsorbed O in the cell", "note": "It has one in each 125 Å².", "r²SCAN": 0.575, "PBEsol": 0.581, "LAK": 0.592, "PBEsol+SOC": 0.555}, {"member": "about 8 O atoms on each nm², laid at random and annealed", "note": "Its two samples' drift_lost differs by 0.09.", "r²SCAN": 0.574, "PBEsol": 0.568, "LAK": 0.586, "PBEsol+SOC": 0.57}, {"member": "about 16 O atoms on each nm², laid at random and annealed", "r²SCAN": 0.909, "PBEsol": 0.908, "LAK": 0.931, "PBEsol+SOC": 0.887}], "agreement": {"margin": 0.02, "all methods": {"on_each_member's_sign": {"agree": 4, "disagree": 0}, "on_each_pair's_order": {"agree": 5, "disagree": 0, "too_close_to_tell": 1}}, "PBEsol against r²SCAN": {"on_each_member's_sign": {"agree": 4, "disagree": 0}, "on_each_pair's_order": {"agree": 5, "disagree": 0, "too_close_to_tell": 1}, "mean_difference": 0.0025, "mean_absolute_difference_as_percent_of_the_mean_size": 0.9, "mean_absolute_difference_in_changes_between_members_as_percent_of_their_mean_size": 4.5}, "LAK against r²SCAN": {"on_each_member's_sign": {"agree": 4, "disagree": 0}, "on_each_pair's_order": {"agree": 5, "disagree": 0, "too_close_to_tell": 1}, "mean_difference": 0.0145, "mean_absolute_difference_as_percent_of_the_mean_size": 2.3, "mean_absolute_difference_in_changes_between_members_as_percent_of_their_mean_size": 3.9}, "PBEsol+SOC against r²SCAN": {"on_each_member's_sign": {"agree": 4, "disagree": 0}, "on_each_pair's_order": {"agree": 5, "disagree": 0, "too_close_to_tell": 1}, "mean_difference": -0.0217, "mean_absolute_difference_as_percent_of_the_mean_size": 3.4, "mean_absolute_difference_in_changes_between_members_as_percent_of_their_mean_size": 8.7}}}]}